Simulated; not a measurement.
{"formula": "TiAl3", "space_group": "I4/mmm", "property": "dilute substitutional solute", "of": {"solute": "Cu"}, "method": {"name": "r²SCAN supercell, relaxed in a fixed cell and corrected for its strain", "program": "dft", "known_error": "In pure non-magnetic metals, plain r²SCAN missed 22 measured heats of solution by 0.13 eV on average and up to 0.5, 32 changes of volume by 0.6 Å³ and up to 3.8, with transition metals' the worst, and 18 bindings with a vacancy by 0.07 eV and up to 0.2, and all three heats at saturation were 0.3 to 0.7 eV too high; no compound was checked."}, "notes": ["One atom of Cu took the place of one of Al or Ti in a supercell of 80 atoms that repeats every 8.6 Å, and the atoms were relaxed in the fixed cell. Each of seven unlike sites was calculated.", "An element's sites are numbered in the order in which the structure lists them."], "structure": {"cell": {"a": 3.853, "c": 33.607}, "sites": [["Ti", "4e", 0, 0, 0.0583], ["Ti", "4e", 0, 0, 0.3135], ["Al", "4c", 0, 0.5, 0], ["Al", "4d", 0, 0.5, 0.25], ["Al", "4e", 0, 0, 0.1873], ["Al", "4e", 0, 0, 0.4377], ["Al", "8g", 0, 0.5, 0.1236]], "relaxed_in": "r²SCAN", "starting_structure": "a calculated one from the Materials Cloud three-dimensional crystals database, as copied in the data set Massive Atomic Diversity"}, "values": {"replaces": "Al", "site": ["Al", "4c", 0, 0.5, 0], "heat_of_solution_from_its_element_eV": -0.23, "chemical_potential_of_the_replaced_atom_for_that_heat_from_its_element_eV": -0.34, "heat_of_solution_at_saturation_eV": 0.12, "change_of_volume_Å3_per_solute_atom": -4.1}, "ground_state": {"method": "r²SCAN", "program": "dft", "energy_above_hull_meV_per_atom": 0, "magnetic_order": "none"}, "notes_on_the_results": {"notes": ["Its heat of solution on Al1 is −0.23 eV, counted from fcc Cu (space group Fm-3m), so dissolving it gives off heat. That is for the growth of the host that favours the solute most, with a chemical potential, counted from the element at 0 K, of −0.34 eV for Al, in equilibrium with solid TiAl₂ from the Materials Project. The heat would be 0.15 eV on Al4, 0.23 eV on Al5, 0.33 eV on Ti1, 0.36 eV on Al2, 0.47 eV on Ti2 and 0.70 eV on Al3, in the growth that favours each. So those differences needn't be site preferences. The Cu prefers the site of Al1 to that of Ti1 by 1.58 eV where the host is grown poorest in Al, and the site of Al1 to that of Ti1 by 0.22 eV where it is poorest in Ti. At saturation the heat on Al1 is 0.12 eV, with chemical potentials, counted from the elements at 0 K, of −0.35 eV for Cu and −0.34 eV for Al, in equilibrium with solid Ti₂CuAl₅ from our own calculations. That heat depends on how stable solid Ti₂CuAl₅ really is, for which only a predicted structure was used. The higher the heat at saturation, the less dissolves.", "With the Cu on Al1, relaxing moves the nearest atoms: 8 Al by 0.08 Å inwards on average; 4 Ti by 0.04 Å outwards. The Cu stays on the site, and as nearest neighbours has 8 Al at 2.63 to 2.78 Å and 4 Ti at 2.78 Å. By the cell's stress and the host's bulk modulus, each atom of Cu would shrink the crystal by 4.1 Å³, or 26% of a mean atom's volume. The Cu has next to no moment.", "On Al4 the Cu would change the volume by −2.9 Å³, and has 8 Al at 2.68 to 2.87 Å and 4 Ti at 2.76 Å. On Al5 it would change the volume by −3.5 Å³, and has 8 Al at 2.65 to 2.82 Å and 4 Ti at 2.92 Å. On Ti1 it would change the volume by −1.4 Å³, and has 12 Al at 2.62 to 3.10 Å. On Al2 it would change the volume by −3.2 Å³, and has 8 Al at 2.65 to 2.76 Å and 4 Ti at 2.90 Å.", "No site between the atoms was calculated. Each cell was relaxed again after the Cu had been pushed 0.3 Å off its place, so that no symmetry could hold it. That gained no more than 0.02 eV. A lower form may still have been missed. Zero-point motion and the entropy of vibrations are left out."]}, "run_times": {"this_property": ["Choice of a supercell: 3 s on 16 vCPUs (AMD EPYC).", "r²SCAN single point, 17 runs: from 40 s (16 atoms, 700 k-points) to 5.4 min (80 atoms, 140 k-points) on 16 vCPUs, summing to 43 min.", "r²SCAN relaxation in a fixed cell, 21 runs (80 atoms, 18 k-points): from 42 s (4 steps) to 1.8 min (6 steps) on 16 vCPUs (AMD EPYC), summing to 24 min.", "Together these used 18 vCPU-hours.", "Its runs, timed or not, include those on the perfect crystal, but not any shared ones behind its elements' energies and its competing phases."]}}